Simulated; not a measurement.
{"formula": "Er2Ni3B6", "space_group": "Cmmm", "property": "Bader charges", "method": {"name": "r²SCAN, with Bader's analysis of the density", "program": "our DFT code", "known_error": "In our tests on ten compounds of lanthanides with 4f in the core, our DFT code's charge on the lanthanide was 0.03 to 0.08 e higher than VASP's, and no other element's differed by more."}, "notes": ["Sites are numbered by element in the order of the structure's list, and are given only where an element's atoms differ by 0.05 e or more.", "A Bader charge is not an oxidation state: in a salt it's usually smaller, and in an alloy it also counts how the atoms share the space.", "Our own script averages the atoms' charges, and gives any maximum of the density on a bond between two like atoms of a non-metal or metalloid to those atoms.", "Electrons between the atoms, as in an electride, count as an atom's unless the density has a maximum there.", "The remaining notes are on the crystal's structure and ground state.", "Er is calculated as trivalent, with its 4f electrons held in the core, so their moment and levels are left out. Its PAW file is pslibrary's, regenerated with an added f projector that was set by agreement with VASP."], "caution": "The crystal's structure or ground state is in some doubt; see the notes after the results.", "structure": {"cell": {"a": 7.652, "b": 8.588, "c": 3.433}, "sites": [["Er", "4i", 0, 0.2246, 0], ["Ni", "2c", 0.5, 0, 0.5], ["Ni", "4g", 0.2735, 0, 0], ["B", "4h", 0.1128, 0, 0.5], ["B", "8q", 0.2339, 0.3504, 0.5]], "relaxed_in": "r²SCAN", "starting_structure": "a calculated one from the Materials Project"}, "values": {"mean_charges_e": {"Er": 1.75, "Ni": -0.14, "B": -0.51}, "charges_of_unlike_sites_e": {"B1": -0.47, "B2": -0.54}, "mean_basin_volumes_Å3": {"Er": 13.0, "Ni": 11.2, "B": 8.9}}, "ground_state": {"method": "r²SCAN", "program": "our DFT code", "energy_above_hull_meV_per_atom": 0, "magnetic_order_without_4f_moments": "ferromagnetic"}, "notes_on_the_results": {"notes": ["The remaining notes are on the crystal's structure and ground state.", "DFT often gives a metal weak moments, outside its 4f shells, that the real one lacks, so this one's may not be real."]}, "run_times": {"this_property": ["Our DFT code, r²SCAN single point with Bader charges (11 atoms, 768 k-points, spin-polarised): 43 s on 16 vCPUs (AMD EPYC)."]}}